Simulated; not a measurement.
{"formula": "Ba2CuAuAs2", "space_group": "P-6m2", "property": "relaxed structure and formation energy", "method": {"name": "r²SCAN+rVV10", "program": "dft"}, "notes": ["A learned potential took the relaxation's first steps, and DFT finished it. No distortion of lower symmetry was looked for, except any that an order of spins or orbitals brings, so the crystal may be unstable against one.", "The values with spin–orbit coupling rest on a further run, with no atom moved. All the others leave it out.", "The hull is built from a list of measured and predicted phases of these elements, in the same method. Most of those were relaxed by a learned potential and then loosely by DFT, which in a few left the potential's cell as it was.", "In our tests the cohesive energies of 22 transition metals missed by 0.4 eV per atom on average, and a compound carries its elements' errors in proportion.", "The states at the Fermi level are averaged over about 0.1 eV.", "A label such as As1 counts that element's sites, in the structure's order.", "The formation energy is relative to bcc Ba, fcc Cu, fcc Au and grey As.", "Our list of phases has no other structure of this formula, so none was compared."], "values": {"formation_energy_eV_per_atom": -0.98, "energy_above_hull_meV_per_atom": 16, "cohesive_energy_eV_per_atom": 4.07, "band_gap_eV": 0.0, "states_at_fermi_level_per_eV_per_atom": 0.07, "unenhanced_sommerfeld_coefficient_mJ_per_K2_per_mol_of_atoms": 0.16, "density_g_per_cm3": 7.29, "volume_Å3_per_atom": 26.02, "magnetic_order": "none", "formation_energy_with_spin_orbit_eV_per_atom": -0.984, "band_gap_with_spin_orbit_eV": 0.0, "states_at_fermi_level_with_spin_orbit_per_eV_per_atom": 0.06, "dimensions_of_bonding": 3, "is_polar": false, "nearest_neighbours_Å": {"Au–As": 2.57, "Cu–As": 2.57, "Ba–Cu": 3.41}, "neighbours": {"Ba": "3 Cu at 3.41 Å, 6 As (3 at 3.41 and 3 at 3.45 Å) and 3 Au at 3.45 Å [BaAs₆ octahedron, angles 80 to 99°]", "Cu": "3 As at 2.57 Å and 6 Ba at 3.41 Å [CuAs₃ trigonal plane]", "Au": "3 As at 2.57 Å and 6 Ba at 3.45 Å [AuAs₃ trigonal plane]", "As1": "3 Au at 2.57 Å and 6 Ba at 3.45 Å [AsAu₃Ba₆ tricapped trigonal prism]", "As2": "3 Cu at 2.57 Å and 6 Ba at 3.41 Å"}, "lowest_mixture_of_other_formulas": [{"formula": "BaAuAs", "space_group": "P6_3/mmc", "share_of_atoms": 0.5, "formation_energy_eV_per_atom": -1.08, "structure_is_from": "the Materials Project"}, {"formula": "BaCuAs", "space_group": "P6_3/mmc", "share_of_atoms": 0.5, "formation_energy_eV_per_atom": -0.912, "structure_is_from": "the Materials Project"}], "energy_above_that_mixture_meV_per_atom": 16}, "structure": {"cell": {"a": 4.453, "c": 9.09}, "sites": [["Ba", "2g", 0, 0, 0.2472], ["Cu", "1c", "1/3", "2/3", 0], ["Au", "1f", "2/3", "1/3", 0.5], ["As", "1d", "1/3", "2/3", 0.5], ["As", "1e", "2/3", "1/3", 0]], "relaxed_in": "r²SCAN+rVV10", "before_relaxation": {"source": "a calculated one from the Open Quantum Materials Database", "space_group": "P-6m2", "cell": {"a": 4.504, "c": 9.248}, "sites": [["Ba", "2g", 0, 0, 0.2469], ["Cu", "1c", "1/3", "2/3", 0], ["Au", "1f", "2/3", "1/3", 0.5], ["As", "1d", "1/3", "2/3", 0.5], ["As", "1e", "2/3", "1/3", 0]]}}, "notes_on_the_results": {"notes": ["Through its 6 As, Ba shares faces with 2 Ba, edges with 6 Ba, 3 Cu and 3 Au, and corners with 12 Ba (Ba–As–Ba 136°), 3 Cu and 3 Au. Through its 3 As, Cu shares edges with 6 Ba, and corners with 6 Ba and 6 Cu (Cu–As–Cu 120°). Through its 3 As, Au shares edges with 6 Ba, and corners with 6 Ba and 6 Au (Au–As–Au 120°).", "No lower state came from starting with parallel spins.", "It has no gap, as the valence and conduction bands overlap, by at least 0.22 eV.", "With spin–orbit coupling it has no gap, as the valence and conduction bands overlap by at least 0.12 eV. Without it there is none, as they overlap by at least 0.22 eV. The two overlaps come from different k-points, so a change in them needn't all be the coupling's."], "on_the_method": {"known_error": "On compounds with a large volume per atom in our tests, it missed measured formation enthalpies by 0.06 eV per atom and volumes by 1.7% on average. Its competing phases and elements may have used any of our builds. Put on one zero, their energies agreed within 0.13 meV per atom in nine of ten, but about one magnetic run in fifty ended in another state."}}, "run_times": {"relaxation_and_ground_state": ["The learned potential PET-MAD, first guess at the structure, which DFT may not use (6 atoms): 13 s on 4 vCPUs (AMD EPYC).", "r²SCAN+rVV10 single point, 5 runs (6 atoms): from 7 s (75 k-points, spin-polarised) to 16 s (726 k-points) on 4 vCPUs (AMD EPYC), summing to 58 s.", "r²SCAN+rVV10 relaxation (6 atoms, 324 k-points, 4 steps): 21 s on 4 vCPUs (AMD EPYC).", "r²SCAN+rVV10 single point with band energies, 2 runs (6 atoms, 405 k-points): 11 s (bands at 147 k-points) and 13 s (bands at 412 k-points) on 16 vCPUs (AMD EPYC).", "r²SCAN+rVV10 single point with band energies, 2 runs (6 atoms, 405 k-points): 14 s (bands at 10 k-points) and 17 s (bands at 18 k-points) on 4 vCPUs (AMD EPYC).", "r²SCAN+rVV10 single point with density of states (6 atoms, 196 k-points, 1,568-point k-mesh for the density of states): 26 s on 4 vCPUs (AMD EPYC).", "r²SCAN+rVV10+SOC single point with density of states (6 atoms, 196 k-points, 1,568-point k-mesh for the density of states): 22 s on 16 vCPUs (AMD EPYC).", "r²SCAN+rVV10+SOC single point with band energies (6 atoms, 196 k-points, bands at 9 k-points): 10 s on 16 vCPUs (AMD EPYC).", "Together these used 25 vCPU-minutes."]}}